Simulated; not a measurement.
{"formula": "K2CePd3S6", "space_group": "Fmmm", "property": "refractive index and optical absorption", "method": {"name": "r²SCAN+rVV10 by independent particles, moved to HSE06's gap, without excitons, local fields, phonons or spin–orbit coupling", "program": "dft", "known_error": "In our tests on 54 crystals with direct gaps over 1.2 eV, it missed the refractive index measured below the gap by 3% on average, while Abbe numbers were about a quarter too high, and absorption near the edge was often only half the measured."}, "notes": ["r²SCAN+rVV10 misplaces the f levels of Ce, so the transitions from or to them are unreliable.", "The onsets share the error of HSE06's gap. In our three tests on gaps that end in an empty f level, HSE06 without spin–orbit coupling lay 0 to 1.1 eV above the measured optical gap.", "Coordinates of k are in the reciprocal axes of the conventional cell.", "The remaining notes are on the crystal's structure and ground state.", "r²SCAN leaves the 4f electron of trivalent Ce at the Fermi level, which can make an insulator a metal. A partly filled 4f shell has several states in r²SCAN, and a calculation can end in one that is up to 0.1 eV per atom above the lowest."], "caution": "Some of these results are doubtful; see the notes after them.", "structure": {"cell": {"a": 9.762, "b": 13.811, "c": 16.813}, "sites": [["K", "8f", 0.25, 0.25, 0.25], ["K", "8h", 0, 0.2059, 0], ["Ce", "8i", 0, 0, 0.3298], ["Pd", "8g", 0.3258, 0, 0], ["Pd", "16n", 0.1606, 0, 0.1552], ["S", "16m", 0, 0.1171, 0.1954], ["S", "32p", 0.1924, 0.1171, 0.3999]], "relaxed_in": "r²SCAN+rVV10", "starting_structure": "a guess, made by putting other elements into another crystal's structure, and relaxing or resizing it with learned potentials"}, "values": {"refractive_index_at_long_wavelengths": 2.7, "electronic_permittivity": 7.3, "refractive_index_at_589_nm": 3.58, "refractive_index_at_589_nm_by_polarisation": {"along a": 3.69, "along b": 3.08, "along c": 3.94}, "birefringence_at_long_wavelengths": 0.255, "birefringence_at_589_nm": 0.859, "abbe_number": null, "onset_of_direct_absorption_at_1_per_μm_eV": 1.84, "onset_above_band_gap_eV": 0.13, "onset_of_direct_absorption_at_10_per_μm_eV": 2.04, "direct_absorption_at_589_nm_per_μm": 14, "efficiency_of_an_ideal_solar_cell_0.5_μm_thick_by_direct_absorption_percent": 24.0}, "ground_state": {"method": "r²SCAN+rVV10", "program": "dft", "energy_above_hull_meV_per_atom": 0, "magnetic_order": "none"}, "notes_on_the_results": {"notes": ["Every transition is moved up by 0.81 eV, which makes the least direct gap 1.77 eV, as in HSE06. The band gap in HSE06 is 1.72 eV, and without phonons nothing is absorbed between the two.", "The transition across r²SCAN+rVV10's least direct gap, at a point near k = (0.68, 0, 0), is forbidden or nearly so: its Kane energy 2|p|²/m is under 0.01 eV. The first transition at that point whose mean Kane energy is 1 eV or more lies 1.50 eV higher.", "Some polarisation reaches 1 per μm at 1.82 eV, and at 2.06 eV all of them do, a spread of 0.24 eV. By axis, it is first reached at 1.84 eV along a, 2.06 eV along b and 1.82 eV along c.", "Up to 9 eV, the mean ε₂, smoothed by 0.1 eV, has peaks of 6.1 at 2.3 eV, 7.6 at 3.4 eV, 7.6 at 4.0 eV and 5.6 at 7.1 eV.", "Light of 589 nm lies above the direct gap, so the index there is the real part of a complex one, which we haven't tested and which can change fast with the wavelength. The mean index doesn't rise from 656 nm to 486, where it is 3.34 and 2.76, so it has no Abbe number.", "Sunlight (AM1.5G) offers 22.0 mA/cm² above the band gap of 1.72 eV, of which a film 500 nm thick on a mirror, with no reflection at its front, absorbs 18.5 by direct transitions. With only the radiative loss of a perfect absorber with that gap, a film's efficiency would be 24.0%.", "Spin–orbit coupling, which is left out, narrows the band gap by 0.08 eV, and may move the onsets by as much.", "The remaining notes are on the crystal's structure and ground state.", "At its size, the gap in r²SCAN+rVV10 is typically 20 to 40% too narrow, by our tests, and can be under half the real one.", "Its Ce comes out tetravalent, with no moment, which is doubtful in a compound without N, O, F or Cl: in our tests Ce was trivalent in all 30 such compounds that had a gap and a measured structure, though most of their formulas ask for that. So the real crystal, if it exists, may have moments on Ce, and then a narrower gap or none, whatever the method's usual error."]}, "run_times": {"this_property": ["HSE06 single point with band energies (24 atoms, 32 k-points, bands at 6 k-points): 7.2 min on 32 vCPUs (Intel Xeon).", "r²SCAN+rVV10 single point with independent-particle optics (24 atoms, 75 k-points, 279 bands, k·p interpolation between the k-points): 2.3 min on 16 vCPUs (Intel Xeon).", "r²SCAN+rVV10 single point with independent-particle optics (24 atoms, 75 k-points, 1 k-point for the optics, 89 empty bands): 88 s on 16 vCPUs (Intel Xeon).", "Together these used 4.9 vCPU-hours."]}}